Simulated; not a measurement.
{"material": "amorphous Hf₀.₉Mg₀.₁O₁.₉ on Ge", "family": "amorphous insulators on silicon, germanium and other cubic channels", "design": {"channel": "Ge", "host": "Hf", "guest": "Mg", "share": 0.1, "nitrogen": 0}, "what": "one cell of amorphous Hf₀.₉Mg₀.₁O₁.₉", "formula": "Hf32Mg4O68", "method": "Quenched from the melt with the learned potential PET-MAD, which also gave the vibrations, and relaxed with its cell in r²SCAN (our DFT code). The gap with vibrations is from one snapshot, so its difference from the gap at rest is noisy. A gap is at Γ. It passes over one filled level for every 20 anions, and up to as many empty ones that are spread over fewer than ten atoms. The optical permittivity is from r²SCAN in VASP.", "check_against_measurements": {"summary": "This method failed its check, against internal photoemission from one group on 12 channels and photoemission from seven groups on silicon. Between channels, a change in the insulator's conduction edge over the channel's valence edge was 0.68 eV off (root mean square), where 0.5 was allowed and predicting no change gives 0.70. A change of insulator was 0.69 eV off for electrons, against 0.64, and 0.87 for holes, against 0.92. Without silica, both were about twice as far off as predicting no change. Against internal photoemission, the conduction edges of insulators other than silica lay 0.5 eV too low on silicon, on average, and 0.5 eV too high on germanium. Barriers for holes were 0.7 eV too high on average, and Al₂O₃'s and HfO₂'s on silicon 0.9 to 2.3 eV too high. Nine of the alloy channels weren't compared, SiGe among them. The channel's gap, which the barrier for electrons subtracts, is unchecked, as are the density, the permittivity and the bonds.", "properties": {}}, "caveats": ["By our own rule, a cell is partly crystallised if its cations' strongest Bragg peak is over half a perfect crystal's. Glassy ones have 0.15 to 0.4 of it, and some lie between.", "The hybrid's gaps of these glasses can miss those of real films by about 2 eV either way. Silica's is 9.9 eV against a measured 8.9 (Afanas'ev and Stesmans, 2000)."], "quench_ps": 13.8, "partly_crystallised": false, "density_g_cm3": 8.692, "optical_permittivity_zz": 4.144, "gap_ev": {"r2scan": 4.442, "hse06": 5.526, "dielectric_dependent_pbe0": 6.198, "dielectric_dependent_pbe0_with_vibrations": 6.083}, "cations": {"Hf": {"anions_around": 6.438, "median_bond_angstrom": 2.1}, "Mg": {"anions_around": 5.25, "median_bond_angstrom": 2.039}}, "largest_force_left_ev_angstrom": 0.029, "structure_from_learned_potential": {"lattice_angstrom": [[10.999, 0.0, 0.0], [0.0, 10.999, 0.0], [0.0, 0.0, 10.999]], "sites_fractional": [["O", 0.0999, 0.6214, 0.4806], ["O", 0.7735, 0.255, 0.6771], ["O", 0.0093, 0.3817, 0.6142], ["O", 0.7463, 0.4532, 0.8075], ["O", 0.4331, 0.4384, 0.4296], ["O", 0.7448, 0.1359, 0.1723], ["Mg", 0.2652, 0.7657, 0.103], ["Mg", 0.3329, 0.7863, 0.6481], ["Hf", 0.4793, 0.5076, 0.2313], ["O", 0.6338, 0.5641, 0.3224], ["Hf", 0.2498, 0.2787, 0.0873], ["O", 0.9621, 0.3215, 0.8378], ["O", 0.4454, 0.9545, 0.5366], ["Hf", 0.8249, 0.4404, 0.6311], ["Hf", 0.143, 0.8572, 0.8374], ["O", 0.6916, 0.921, 0.7963], ["Hf", 0.9829, 0.7802, 0.1249], ["O", 0.3954, 0.1804, 0.4793], ["O", 0.188, 0.1772, 0.6287], ["O", 0.489, 0.8132, 0.7271], ["Hf", 0.302, 0.2947, 0.3771], ["Hf", 0.6247, 0.867, 0.6164], ["Hf", 0.3606, 0.091, 0.641], ["O", 0.1902, 0.2248, 0.8744], ["O", 0.0522, 0.0194, 0.8655], ["O", 0.9638, 0.0951, 0.4429], ["Hf", 0.2914, 0.589, 0.4502], ["O", 0.0233, 0.9203, 0.2433], ["O", 0.4918, 0.5195, 0.8073], ["O", 0.1174, 0.8182, 0.0098], ["Hf", 0.6761, 0.2926, 0.1269], ["O", 0.1038, 0.1261, 0.1095], ["O", 0.9737, 0.8069, 0.7842], ["O", 0.6438, 0.4521, 0.5734], ["Mg", 0.1483, 0.5282, 0.1422], ["O", 0.725, 0.8661, 0.2804], ["Hf", 0.9449, 0.5071, 0.8915], ["O", 0.6122, 0.2545, 0.9455], ["O", 0.2534, 0.7149, 0.7966], ["Hf", 0.9481, 0.71, 0.5951], ["O", 0.379, 0.1526, 0.0289], ["O", 0.0096, 0.5949, 0.0463], ["O", 0.5704, 0.7308, 0.9573], ["Hf", 0.8085, 0.1502, 0.5281], ["Hf", 0.3979, 0.0099, 0.1413], ["Hf", 0.0256, 0.4357, 0.4324], ["Hf", 0.7742, 0.2727, 0.8558], ["O", 0.3949, 0.6558, 0.3043], ["O", 0.908, 0.0424, 0.6675], ["O", 0.5692, 0.9801, 0.0505], ["Hf", 0.6315, 0.5697, 0.9278], ["O", 0.3569, 0.8916, 0.9949], ["Hf", 0.4271, 0.8423, 0.3765], ["Hf", 0.0766, 0.0292, 0.586], ["O", 0.3892, 0.6122, 0.5939], ["O", 0.8465, 0.3363, 0.466], ["O", 0.5457, 0.3303, 0.253], ["O", 0.8641, 0.5605, 0.4893], ["O", 0.9212, 0.5769, 0.7247], ["O", 0.5046, 0.9918, 0.29], ["O", 0.1284, 0.7041, 0.2315], ["O", 0.8492, 0.1199, 0.9226], ["Hf", 0.4661, 0.4479, 0.6378], ["Hf", 0.142, 0.3366, 0.7313], ["O", 0.8022, 0.5982, 0.9819], ["O", 0.7712, 0.7613, 0.5891], ["O", 0.0111, 0.4818, 0.2593], ["O", 0.0931, 0.356, 0.0561], ["O", 0.1722, 0.9946, 0.4237], ["Hf", 0.0322, 0.181, 0.955], ["Mg", 0.5442, 0.0868, 0.4332], ["O", 0.2397, 0.9535, 0.6952], ["O", 0.582, 0.7758, 0.4528], ["O", 0.2789, 0.7788, 0.4691], ["O", 0.6807, 0.0201, 0.5437], ["O", 0.8438, 0.6764, 0.2161], ["O", 0.3076, 0.8802, 0.2342], ["Hf", 0.3, 0.5488, 0.871], ["O", 0.8564, 0.8909, 0.0277], ["O", 0.2925, 0.5999, 0.0447], ["Hf", 0.1042, 0.8123, 0.3834], ["O", 0.1251, 0.4943, 0.8467], ["Hf", 0.5107, 0.889, 0.8914], ["O", 0.287, 0.1548, 0.2437], ["O", 0.0696, 0.847, 0.5766], ["O", 0.4544, 0.2657, 0.6974], ["O", 0.7776, 0.3847, 0.2466], ["O", 0.2925, 0.4294, 0.7112], ["Hf", 0.8682, 0.9537, 0.8328], ["Hf", 0.7514, 0.7172, 0.3814], ["Hf", 0.4436, 0.236, 0.8795], ["Hf", 0.6708, 0.3874, 0.3989], ["O", 0.1102, 0.2678, 0.3553], ["Hf", 0.7263, 0.9639, 0.1371], ["O", 0.6628, 0.2111, 0.4269], ["O", 0.9259, 0.7771, 0.4161], ["O", 0.3537, 0.3755, 0.9608], ["O", 0.2092, 0.4238, 0.4727], ["O", 0.4478, 0.0604, 0.8041], ["Hf", 0.8684, 0.5132, 0.1523], ["O", 0.5821, 0.4844, 0.0781], ["Hf", 0.093, 0.0951, 0.2934], ["O", 0.8217, 0.3643, 0.0215], ["O", 0.3036, 0.4088, 0.2179]]}, "structure_after_r2scan": {"lattice_angstrom": [[10.668, 0.295, -0.008], [0.295, 11.161, 0.05], [-0.008, 0.05, 11.075]], "sites_fractional": [["O", 0.1069, 0.6169, 0.4823], ["O", 0.7935, 0.2601, 0.675], ["O", 0.0213, 0.3866, 0.6121], ["O", 0.7264, 0.4575, 0.7978], ["O", 0.4433, 0.4261, 0.4548], ["O", 0.742, 0.1281, 0.1854], ["Mg", 0.259, 0.7741, 0.1115], ["Mg", 0.3161, 0.7662, 0.6629], ["Hf", 0.4652, 0.5147, 0.2012], ["O", 0.6253, 0.5612, 0.3078], ["Hf", 0.2273, 0.2821, 0.0853], ["O", 0.9639, 0.3449, 0.8292], ["O", 0.4471, 0.9516, 0.5119], ["Hf", 0.8328, 0.4386, 0.6389], ["Hf", 0.1531, 0.8825, 0.8709], ["O", 0.6788, 0.9309, 0.7872], ["Hf", 0.9637, 0.7833, 0.1368], ["O", 0.3921, 0.1781, 0.489], ["O", 0.1716, 0.1599, 0.6378], ["O", 0.4789, 0.826, 0.7104], ["Hf", 0.3102, 0.2944, 0.3739], ["Hf", 0.6283, 0.871, 0.605], ["Hf", 0.3447, 0.0644, 0.6275], ["O", 0.1749, 0.2347, 0.8961], ["O", 0.0421, 0.039, 0.8792], ["O", 0.959, 0.0982, 0.4431], ["Hf", 0.2976, 0.5788, 0.4618], ["O", 0.0215, 0.9274, 0.2514], ["O", 0.4863, 0.5278, 0.8194], ["O", 0.1058, 0.8405, 0.0348], ["Hf", 0.6725, 0.2838, 0.1303], ["O", 0.0713, 0.166, 0.1207], ["O", 0.9922, 0.8235, 0.8005], ["O", 0.6499, 0.4635, 0.5699], ["Mg", 0.159, 0.5493, 0.1608], ["O", 0.7557, 0.838, 0.2486], ["Hf", 0.9921, 0.5242, 0.8888], ["O", 0.5862, 0.2499, 0.9703], ["O", 0.26, 0.7243, 0.8313], ["Hf", 0.9496, 0.7006, 0.5886], ["O", 0.3636, 0.1608, 0.0277], ["O", 0.0383, 0.6217, 0.0357], ["O", 0.5798, 0.7401, 0.9422], ["Hf", 0.8008, 0.1577, 0.528], ["Hf", 0.3946, 0.0143, 0.1311], ["Hf", 0.0266, 0.4282, 0.4315], ["Hf", 0.7255, 0.2809, 0.8444], ["O", 0.3927, 0.6478, 0.3125], ["O", 0.8958, 0.0374, 0.6649], ["O", 0.5593, 0.9856, 0.0307], ["Hf", 0.645, 0.5745, 0.9224], ["O", 0.3399, 0.9072, 0.9821], ["Hf", 0.43, 0.8322, 0.3727], ["Hf", 0.0645, 0.0166, 0.5892], ["O", 0.3649, 0.5879, 0.6251], ["O", 0.847, 0.3392, 0.4654], ["O", 0.5311, 0.3423, 0.2478], ["O", 0.8638, 0.5601, 0.4869], ["O", 0.9254, 0.5796, 0.7259], ["O", 0.5272, 0.9851, 0.2677], ["O", 0.1314, 0.7095, 0.237], ["O", 0.8239, 0.1289, 0.8988], ["Hf", 0.4832, 0.4346, 0.6494], ["Hf", 0.1461, 0.3208, 0.7324], ["O", 0.8236, 0.5599, 0.9782], ["O", 0.7773, 0.7642, 0.6125], ["O", 0.0295, 0.4777, 0.2611], ["O", 0.0588, 0.3925, 0.0422], ["O", 0.1757, 0.9913, 0.4298], ["Hf", 0.9911, 0.2038, 0.9571], ["Mg", 0.5451, 0.0844, 0.4197], ["O", 0.2287, 0.938, 0.6929], ["O", 0.6, 0.7744, 0.4386], ["O", 0.289, 0.7705, 0.4772], ["O", 0.6817, 0.0205, 0.5306], ["O", 0.853, 0.6395, 0.2011], ["O", 0.3154, 0.884, 0.2316], ["Hf", 0.3174, 0.5592, 0.8936], ["O", 0.8429, 0.8978, 0.0243], ["O", 0.3286, 0.6082, 0.0717], ["Hf", 0.1051, 0.814, 0.3849], ["O", 0.1649, 0.4926, 0.8155], ["Hf", 0.5092, 0.8934, 0.8756], ["O", 0.2843, 0.1525, 0.2404], ["O", 0.0587, 0.8402, 0.5681], ["O", 0.5601, 0.289, 0.7476], ["O", 0.78, 0.382, 0.2418], ["O", 0.3349, 0.3338, 0.7182], ["Hf", 0.8626, 0.9588, 0.8345], ["Hf", 0.7605, 0.6912, 0.356], ["Hf", 0.4221, 0.2445, 0.8711], ["Hf", 0.662, 0.3973, 0.3962], ["O", 0.1153, 0.2633, 0.3662], ["Hf", 0.7067, 0.9665, 0.1405], ["O", 0.6493, 0.2222, 0.4278], ["O", 0.9243, 0.7653, 0.4051], ["O", 0.3383, 0.3853, 0.9726], ["O", 0.2157, 0.4173, 0.474], ["O", 0.4289, 0.0772, 0.7856], ["Hf", 0.8943, 0.4727, 0.1364], ["O", 0.5878, 0.4901, 0.0652], ["Hf", 0.0885, 0.0961, 0.2993], ["O", 0.82, 0.3217, 0.0197], ["O", 0.2912, 0.4113, 0.2156]]}, "run_times": ["r²SCAN and HSE06 on the channel's crystal in our DFT code (8 atoms): 44 s on 16 vCPUs (Intel Xeon).", "melt, quench and vibrations of the glass with PET-MAD, 6 runs (104 atoms): 1,799 to 2,653 s each on 4 vCPUs (AMD EPYC).", "r²SCAN relaxation of the glass in our DFT code, 6 runs (104 atoms): 200 to 712 s each on 16 vCPUs (AMD EPYC).", "levels of the glass in our DFT code, once with HSE06 and twice with dielectric-dependent PBE0, 6 runs (104 atoms): 451 to 629 s each on 16 vCPUs (AMD EPYC).", "melt and quench of the insulator on the channel with PET-MAD, 10 runs (226 atoms): 525 to 1,452 s each on 16 vCPUs (AMD EPYC, Intel Xeon).", "r²SCAN relaxation of the stack in our DFT code, 10 runs (226 atoms): 323 to 952 s each on 16 vCPUs (Intel Xeon)."]}